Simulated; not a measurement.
{"formula": "Ag", "space_group": "P6_3/mmc", "property": "phonon-limited electrical resistivity", "method": {"name": "Harmonic phonons and their coupling to the electrons by linear response in r²SCAN, without spin–orbit coupling, and then the Boltzmann equation, whose result our own script scales to the converged plasma energy", "program": "dft", "known_error": "In our tests it gave 0.8 to 1.4 times the measured resistivities of 15 elements, and over twice that of Cd."}, "notes": ["The mesh of phonons stands for a supercell 12 Å wide. The electrons' smearing of 0.4 eV, with which the phonons were calculated, can hide a weak charge-density wave. For the sums over the Fermi surface, the phonons and their coupling were interpolated onto a much denser mesh.", "The resistivity that is given without an axis is the inverse of the conductivity's mean over directions, the mean free path is a mean too, and the plasma energy a root mean square.", "In our tests on 20 superconductors, λ in r²SCAN was typically 1.5 times the value inferred from experiment."], "values": {"resistivity_300K_microohm_cm": 1.9, "resistivity_by_axis_300K_microohm_cm": {"a": 2.0, "c": 1.9}, "resistivity_rise_300K_percent_per_K": 0.35, "resistivity_77K_microohm_cm": 0.38, "resistivity_of_8nm_wire_along_best_of_three_axes_300K_microohm_cm": 9.4, "current_weighted_mean_free_path_300K_nm": 46, "drude_lifetime_300K_fs": 30, "electronic_thermal_conductivity_by_wiedemann_franz_300K_W_per_m_K": 380, "plasma_energy_eV": 9.2, "plasma_energy_by_axis_eV": {"a": 9.2, "c": 9.2}, "root_mean_square_fermi_speed_1e6_m_per_s": 1.45, "states_of_both_spins_at_fermi_level_per_eV_per_atom": 0.27, "electron_phonon_coupling_lambda": 0.15, "transport_electron_phonon_coupling": 0.14, "phonon_energy_below_which_half_of_the_transport_coupling_lies_meV": 12, "phonon_energy_below_which_half_of_the_resistivity_at_77K_lies_meV": 12}, "measured": ["Measured on Ag (Fm-3m): electron–phonon coupling constant 0.13 (recommended thermodynamic lambda).", "Measured on Ag (Fm-3m): plasma energy 9.12 eV (Drude model).", "Measured on Ag (Fm-3m): plasma energy 9.2 eV (optical constants).", "Measured on Ag (Fm-3m): plasma energy 9.1 eV (Drude, interband term separate).", "Measured on Ag (Fm-3m): plasma energy 9 eV (approximate, Drude plasma energy).", "Measured on Ag (Fm-3m): plasma energy 8.9 eV (Drude fit to optical data).", "Measured on Ag (Fm-3m): plasma energy 9.2 eV (Drude fit with constant interband permittivity).", "Measured on Ag (Fm-3m): plasma energy 9.01 eV (Drude fit by eye to infrared optical constants).", "Measured on Ag (Fm-3m): plasma energy 9.2 eV (Drude plasma energy).", "Measured on Ag (fcc, Fm-3m): resistivity 1.62 μΩ cm (293 K).", "Measured on Ag (Fm-3m): resistivity 1.63 μΩ cm (bulk).", "Measured on Ag (fcc, Fm-3m): resistivity 1.6 μΩ cm (293 K).", "Measured on Ag (Fm-3m): resistivity 1.59 μΩ cm (bulk).", "Measured on Ag (fcc, Fm-3m): resistivity 1.61 μΩ cm (298 K).", "Measured on Ag (cubic, Fm-3m): resistivity 1.59 μΩ cm (293 K).", "Measured on Ag (Fm-3m): resistivity 1.59 μΩ cm (DC)."], "structure": {"cell": {"a": 2.9, "c": 9.504}, "sites": [["Ag", "2a", 0, 0, 0], ["Ag", "2c", "1/3", "2/3", 0.25]], "relaxed_in": "r²SCAN", "starting_structure": "a calculated one from the Materials Project"}, "ground_state": {"method": "r²SCAN", "program": "dft", "energy_above_hull_meV_per_atom": 0, "magnetic_order": "none"}, "notes_on_the_results": {"notes": ["In μΩ cm, the resistivity is 1207 times the transport coupling, λ_tr, over the square of the plasma energy in eV, times 0.98 for how fully 300 K excites the phonons, and times 1.00 for the rest: the current favours the states that scatter least, and the bands change within kT of the Fermi level. The rise with temperature and the value at 77 K are by Ziman's formula, which at 77 K lay 10 to 80% above the full Boltzmann equation in our tests.", "The wire is a square one along a, the best of three directions at right angles, whose walls scatter every electron diffusely. Wires in other directions may differ: in our two tests on cubic metals, they gave up to 7% more in NiAl, and about twice as much in ReO₃.", "The mean free path isn't scaled to the converged plasma energy, and its convergence with the mesh for the Fermi surface wasn't checked. With an eighth of the points on the mesh for the Fermi surface, the resistivity comes out within 1%, and changes by up to 2% along single directions, and the wire's differs by 1%. The full mesh's density of states is within 3% of the converged one. The phonons' own mesh wasn't refined."]}, "run_times": {"this_property": ["r²SCAN single point (4 atoms, 192 k-points): 5 s on 4 vCPUs (AMD EPYC).", "r²SCAN relaxation (4 atoms, 676 k-points, 6 steps): 11 s on 4 vCPUs (AMD EPYC).", "r²SCAN relaxation (4 atoms, 3,703 k-points, 6 steps): 9 s on 16 vCPUs (AMD EPYC).", "r²SCAN DFPT electron–phonon coupling with its ground state, Boltzmann resistivity and Eliashberg equations (4 atoms, 864 k-points, 32-point q-mesh, 10,976-point fine k- and q-mesh): 23 min on 60 vCPUs (Intel Xeon).", "Together these used 23 vCPU-hours."]}}